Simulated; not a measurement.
{"formula": "SrMgCu2", "space_group": "Pmmn", "property": "optical response and colour of a metal", "method": {"name": "r²SCAN", "program": "dft", "known_error": "In our tests on 21 metals, its reflectance near 633 nm missed the measured one by 4 percentage points in the median, but by 19 to 28 in copper, TiN and AuAl₂, and in an earlier test by 38 in VN."}, "notes": ["The spectrum is that of independent particles, without local fields or spin–orbit coupling. The free electrons' damping isn't calculated, but taken as 0.1 eV. The transitions between bands are smeared by 0.1 eV, and their lifetimes, which would smooth peaks and dips, are left out.", "A reflectance is a flat surface's at normal incidence, and the colour is that of its mirror reflection in daylight. They and ε are means over polarisations. The film is free-standing and has that mean ε, and the sunlight is AM1.5G. The sphere is far smaller than the wavelength, and a value for a range is a mean over photon energy.", "r²SCAN puts the filled d bands of Cu too high, so any transitions from them begin too low, in a true metal by some tenths of an eV.", "The lowest plasmon is taken as the first energy at which ε₁ rises through zero with an ε₂ under 2, or under 5 if that zero is sharp. The strongest peak of energy loss can lie far higher. Over 8 eV ε₁ often grazes zero, so the plasmon can be many eV wide, and another zero could have counted. Its energy hasn't been tested against measurement."], "caution": "The crystal's structure or ground state is in some doubt; see the notes after the results.", "structure": {"origin_choice": 2, "cell": {"a": 4.47, "b": 7.016, "c": 5.854}, "sites": [["Sr", "2a", 0.25, 0.25, 0.1324], ["Mg", "2b", 0.25, 0.75, 0.36], ["Cu", "4e", 0.25, 0.0606, 0.6041]], "relaxed_in": "r²SCAN", "starting_structure": "a calculated one from the Alexandria database"}, "values": {"unscreened_plasma_energy_of_free_electrons_eV": 5.3, "least_unscreened_plasma_energy_over_polarisations_eV": 3.29, "polarisation_of_plasmon_and_onset": "along a", "lowest_plasmon_eV": 9.31, "interband_onset_eV": null, "reflectance_percent": {"450 nm": 62, "550 nm": 71, "633 nm": 76, "650 nm": 76}, "permittivity_at_633_nm": {"ε1": -12, "ε2": 8.0}, "interband_ε2": {"0.5 eV": 49, "0.75 eV": 30, "1 eV": 24, "1.25 eV": 19, "1.5 eV": 14, "2 eV": 7.2, "3 eV": 4.1, "5 eV": 2.5}, "plasmonic_quality_−ε1/ε2_at_633_nm": 1.5, "colour_CIELAB": {"L*": 88, "a*": 0, "b*": 8, "C*": 8}, "sunlight_absorbed_by_an_opaque_piece_percent": 27, "daylight_through_a_10_nm_film_percent": 46, "width_of_hyperbolic_range_eV": 0.0, "absorption_of_a_small_sphere_in_water_um2_per_um3": {"400 to 700 nm": 37, "700 to 1350 nm": 3.7}, "mean_interband_ε2_from_800_to_2500_nm": 25}, "ground_state": {"method": "r²SCAN", "program": "dft", "energy_above_hull_meV_per_atom": 72, "magnetic_order": "none"}, "notes_on_the_results": {"notes": ["The free electrons' plasma energy is 5.30 eV (6.4 along a, 5.7 along b and 3.3 along c). The plasmon is given for light polarised along a, where the crystal conducts best. With the transitions between bands, the lowest plasmon lies at 9.31 eV, where that polarisation's ε₁ rises through zero and ε₂, with the free electrons' part, is 0.96.", "For light polarised along a, the ε₂ of the transitions between bands is already over 1 at 0.3 eV, the lowest energy that is looked at, so no onset is given. A clear window, in which it stays under 1 just above the plasmon, is looked for only where the plasmon lies under 5 eV.", "At 633 nm, by axis, ε is −15 + 4.3i along a, −13 + 6.7i along b and −6.9 + 13i along c. Depending on the polarisation, it reflects 87% along a, 80% along b and 60% along c, a contrast of 27 points.", "Between 0.5 and 5 eV, a small sphere of it in water absorbs with its most prominent peak at 4.88 eV, where its cross-section for each volume is 134 μm² per μm³ and ε is −1.8 + 2.1i for the polarisation that absorbs most. The sphere's plasmon needs ε₁ near −3.5 and a small ε₂.", "From 0.76 eV to 1.26 eV, ε₁ is negative for one polarisation and positive for another. But to count as hyperbolic it has to be larger in size than ε₂ in both, and no such range is 0.05 eV wide. Within that stretch it comes nearest at 0.92 eV, where ε is −59 + 41i along a, −54 + 23i along b and 4.3 + 27i along c.", "The remaining notes are on the crystal's structure and ground state.", "Another structure of this formula, one from Alexandria in space group R-3m, lies 18 meV per atom below the crystal."]}, "run_times": {"this_property": ["r²SCAN single point with independent-particle optics (8 atoms, 320 k-points, 160-point k-mesh for the optics, 122 bands, k·p interpolation between the k-points): 1.9 min on 4 vCPUs (Intel Xeon)."]}}